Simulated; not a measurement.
{"formula": "SnAs2Te4", "space_group": "R-3m", "property": "spin–orbit splittings at the band edges", "method": {"name": "r²SCAN with spin–orbit coupling", "program": "dft", "known_error": "In our tests on 11 semiconductors with no atom heavier than tellurium, r²SCAN's split-off energies were typically 5% under the measured ones (in Carrier and Wei, arXiv:cond-mat/0403409), while its gaps are usually too narrow, and its spin splittings have had only one test against measurement (Sakano et al., arXiv:1205.3005)."}, "notes": ["The bands, and so the gap, were made self-consistent with spin–orbit coupling, with no atom moved.", "The crystal has an inversion, which with time reversal keeps every level twofold, so no band's spins are split.", "Coordinates of k are in the reciprocal axes of the conventional cell.", "The remaining notes are on the crystal's structure and ground state.", "The ground state's two gaps alone don't show whether spin–orbit coupling has inverted the bands.", "With spin–orbit coupling a gap in r²SCAN+rVV10 is usually too narrow, unless the bands are inverted, so it needn't be nearer the real one than the gap without."], "caution": "Some of these results are doubtful; see the notes after them.", "values": {"r²SCAN_gap_without_the_coupling_eV": 0.26, "r²SCAN_gap_with_the_coupling_eV": 0.1, "valence_top_at": "near k = (0.16, 0, 0.74)", "conduction_bottom_at": "zone-boundary point k = (0, 0, 1.5)", "valence_spin_splitting_meV": 0, "valence_spin_splitting_coefficient_α_eV_Å": 0, "conduction_spin_splitting_meV": 0, "conduction_spin_splitting_coefficient_α_eV_Å": 0}, "structure": {"cell": {"a": 4.167, "c": 40.628}, "sites": [["Sn", "3a", 0, 0, 0], ["As", "6c", 0, 0, 0.4265], ["Te", "6c", 0, 0, 0.1304], ["Te", "6c", 0, 0, 0.2852]], "relaxed_in": "r²SCAN+rVV10", "starting_structure": "a calculated one from the Alexandria database"}, "ground_state": {"method": "r²SCAN+rVV10", "program": "dft", "energy_above_hull_meV_per_atom": 30, "magnetic_order": "none"}, "notes_on_the_results": {"notes": ["In so narrow a gap the coupling may have inverted the bands, which this calculation doesn't check.", "Without the coupling, neither edge is a threefold level that lies clear of the other bands, so no split-off energy is given.", "The remaining notes are on the crystal's structure and ground state.", "In r²SCAN+rVV10, a gap as narrow as this crystal's is often half the real one, or less."]}, "run_times": {"this_property": ["r²SCAN single point, 2 runs (7 atoms): 6 s (64 k-points) and 7 s (196 k-points) on 4 vCPUs (AMD EPYC).", "r²SCAN single point with band energies, 5 runs (7 atoms, 128 k-points): from 9 s (bands at 11 k-points) to 23 s (bands at 90 k-points) on 4 vCPUs (AMD EPYC), summing to 77 s.", "r²SCAN+SOC single point with band energies (7 atoms, 100 k-points, with a search for the band edges over many further k-points): 14 s on 16 vCPUs (AMD EPYC).", "Together these used 9.7 vCPU-minutes."]}}